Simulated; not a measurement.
{"formula": "Rb2Zn3Se4", "space_group": "Ibam", "property": "relaxed structure and formation energy", "method": {"name": "r²SCAN+rVV10", "program": "dft"}, "notes": ["A learned potential took the relaxation's first steps, and DFT finished it. No distortion of lower symmetry was looked for, except any that an order of spins or orbitals brings, so the crystal may be unstable against one.", "The hull is built from a list of measured and predicted phases of these elements, in the same method. Most of those were relaxed by a learned potential and then loosely by DFT, which in a few left the potential's cell as it was.", "A label such as Zn1 counts that element's sites, in the structure's order.", "The formation energy is relative to bcc Rb, hcp Zn and trigonal Se.", "Our list of phases has no other structure of this formula, so none was compared.", "The gap in r²SCAN+rVV10 is typically 20 to 30% too narrow, by our tests."], "values": {"formation_energy_eV_per_atom": -1.075, "energy_above_hull_meV_per_atom": 0, "cohesive_energy_eV_per_atom": 3.02, "band_gap_eV": 2.71, "gap_is_direct": true, "least_direct_gap_eV": 2.71, "density_g_per_cm3": 4.79, "volume_Å3_per_atom": 26.32, "magnetic_order": "none", "dimensions_of_bonding": 3, "is_polar": false, "nearest_neighbours_Å": {"Zn–Se": 2.44, "Rb–Se": 3.51}, "neighbours": {"Rb": "8 Se (2 at 3.51, 4 at 3.57 and 2 at 3.63 Å) [RbSe₈ cube]", "Zn1": "4 Se at 2.47 Å [ZnSe₄ tetrahedron, angles 105 to 115°]", "Zn2": "4 Se (2 at 2.44 and 2 at 2.54 Å) and 2 Zn at 3.00 Å [ZnSe₄ tetrahedron, angles 101 to 125°]", "Se": "3 Zn (1 at 2.44, 1 at 2.47 and 1 at 2.54 Å) and 4 Rb (1 at 3.51, 2 at 3.57 and 1 at 3.63 Å)"}, "shortest_distances_of_other_pairs_Å": {"Rb–Rb": 3.93, "Rb–Zn": 3.93}, "lowest_mixture_of_other_formulas": [{"formula": "Rb2ZnSe2", "space_group": "Ibam", "share_of_atoms": 0.556, "formation_energy_eV_per_atom": -1.223, "structure_is_by_analogy": true}, {"formula": "ZnSe", "space_group": "F-43m", "share_of_atoms": 0.444, "formation_energy_eV_per_atom": -0.828, "structure_is_from": "the Materials Project"}], "energy_above_that_mixture_meV_per_atom": -27}, "structure": {"cell": {"a": 5.91, "b": 11.535, "c": 13.903}, "sites": [["Rb", "8j", 0.2321, 0.3782, 0], ["Zn", "4a", 0, 0, 0.25], ["Zn", "8g", 0, 0.2717, 0.25], ["Se", "16k", 0.2257, 0.1308, 0.1473]], "relaxed_in": "r²SCAN+rVV10", "before_relaxation": {"source": "a guess, made by putting other elements into another crystal's structure, and relaxing or resizing it with learned potentials", "space_group": "Ibam", "cell": {"a": 5.973, "b": 11.593, "c": 14.042}, "sites": [["Rb", "8j", 0.2327, 0.378, 0], ["Zn", "4a", 0, 0, 0.25], ["Zn", "8g", 0, 0.2726, 0.25], ["Se", "16k", 0.2246, 0.1313, 0.1486]]}}, "notes_on_the_results": {"notes": ["Through its 4 Se, Zn1 shares edges with 2 Zn, and corners with 4 Zn (Zn–Se–Zn 108°). Through its 4 Se, Zn2 shares edges with 3 Zn, and corners with 2 Zn (Zn–Se–Zn 108°). That count leaves out Rb.", "The relaxed crystal is itself among the listed phases, one built by analogy with a form of Rb₂Zn₃S₄.", "No moments survive from a start with parallel spins.", "The band gap is direct, at Γ."], "on_the_method": {"known_error": "On compounds with a large volume per atom in our tests, it missed measured formation enthalpies by 0.06 eV per atom and volumes by 1.7% on average. Its competing phases and elements may have used any of our builds. Put on one zero, their energies agreed within 0.13 meV per atom in nine of ten, but about one magnetic run in fifty ended in another state."}}, "run_times": {"relaxation_and_ground_state": ["The learned potential PET-MAD, first guess at the structure, which DFT may not use (18 atoms): 15 s on 4 vCPUs (Intel Xeon).", "r²SCAN+rVV10 single point (18 atoms, 24 k-points, spin-polarised): 36 s on 4 vCPUs (Intel Xeon).", "r²SCAN+rVV10 single point (18 atoms, 80 k-points): 13 s on 16 vCPUs (Intel Xeon).", "r²SCAN+rVV10 relaxation (18 atoms, 24 k-points, 5 steps): 12 s on 16 vCPUs (Intel Xeon).", "r²SCAN+rVV10 single point with band energies (18 atoms, 24 k-points, bands at 58 k-points): 19 s on 16 vCPUs (Intel Xeon).", "r²SCAN+rVV10 single point with band energies (18 atoms, 24 k-points, bands at 11 k-points): 27 s on 4 vCPUs (Intel Xeon).", "Together these used 17 vCPU-minutes."]}}